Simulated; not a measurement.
{"formula": "Ba3Nb2O2(PO4)4", "space_group": "P-1", "property": "point defect", "of": {"defect": "Ti on Nb's site"}, "method": {"name": "HSE06 supercell at one k-point, with the atoms held where r²SCAN left them after a search in PBEsol, and corrected for its size", "program": "VASP 6.6.1, with our DFT code for the band gap and the permittivities, and pydefect 0.10.1 for the correction", "known_error": "Only two deep acceptors' levels were checked, which were 0.06 and 0.13 eV deeper than measured; it binds localised holes less deeply than our study in r²SCAN, by up to 2 eV in the widest gaps."}, "notes": ["Charges from +1 to −1 were calculated, in a supercell of 81 atoms whose images lie 11.1 Å apart. There, at one mean-value k-point, away from Γ, VASP relaxed eleven defect structures with PBEsol, and then, with r²SCAN, the best at each charge that the defect held. A relaxation stops, often at its first step in the second functional, once it is predicted to gain under 4 meV more in the first or 8 meV in the second, and that gain is counted. One that runs out of steps may have up to 50 meV left. The size correction (after Kumagai and Oba) uses a static permittivity of 8.2 to 12.4 by axis.", "Where Ti has a partly filled d or f shell, its levels are less sure, since its structures and spins come from semilocal functionals, and a hybrid too can misplace such a shell.", "This Ti has no valence electron left to give once the defect's charge is −1, so at +1 the further holes are on the host's atoms. Only the nearest neighbours are listed, so longer bonds may be left out.", "In such a compound of Nb, HSE06's gap may be too wide as well as too narrow, and the levels' depths err with it.", "The remaining notes are on the crystal's structure and ground state.", "In a wide-gap oxide of Ti, V, Nb, Ta, Mo or W, the gap in r²SCAN is typically 0 to 15% below the measured edge of absorption, by our tests."], "caution": "Some of these results are doubtful; see the notes after them.", "values": {"host_band_gap_eV": 4.89, "stable_charges": [1, -1], "further_charges_may_be_stable": true, "transition_levels": [{"charges": "+1/-1", "above_valence_band_eV": 1.25, "below_conduction_band_eV": 3.64}]}, "structure": {"cell": {"a": 4.943, "b": 8.986, "c": 9.564, "alpha": 87.42, "beta": 79.97, "gamma": 78.92}, "sites": [["Ba", "1a", 0, 0, 0], ["Ba", "2i", 0.5056, 0.7706, 0.4067], ["Nb", "2i", 0.2339, 0.6162, 0.7714], ["P", "2i", 0.2034, 0.6306, 0.1396], ["P", "2i", 0.3188, 0.1232, 0.2793], ["O", "2i", 0.034, 0.7525, 0.2406], ["O", "2i", 0.0462, 0.1871, 0.2169], ["O", "2i", 0.0652, 0.4902, 0.1396], ["O", "2i", 0.249, 0.0676, 0.4304], ["O", "2i", 0.232, 0.5691, 0.5956], ["O", "2i", 0.2558, 0.6919, 0.9878], ["O", "2i", 0.4677, 0.2608, 0.2865], ["O", "2i", 0.4881, 0.5718, 0.1913], ["O", "2i", 0.4935, 0.0011, 0.1797]], "relaxed_in": "r²SCAN", "starting_structure": "a measured one from the Crystallography Open Database"}, "ground_state": {"method": "r²SCAN", "program": "our DFT code", "energy_above_hull_meV_per_atom": 0, "magnetic_order": "none"}, "notes_on_the_results": {"notes": ["VASP then ran HSE06 on three of the defect's structures and on the perfect cell, with the atoms held. Those are the states that were stable in r²SCAN or might become so, with any other spin that lay lowest in PBEsol but that neither of the two could hold, and the hybrid hasn't tested any other charge. The valence-band top is the perfect cell's highest level, moved by r²SCAN's step from its k-point to the true top, and the gap of 4.9 eV is HSE06's by our DFT code.", "As the Fermi level rises through the gap, the defect's charge goes from +1 to −1. (+1/−1) lies 1.25 eV above the valence-band top and 3.64 eV below the conduction-band bottom. It takes more than one electron at once, but there the charge 0 lies 0.06 eV higher, so near that a negative U isn't shown.", "Counting from the valence-band top, the study from r²SCAN's energies, in the same gap, has (+1/0) unsettled at 0.82 eV; (0/−1) at 1.59 eV. That study's energy at a charge of 0 isn't plain r²SCAN's, whose self-interaction tends to spread a carrier. The trapped hole's energy is taken from its orbital, as calculated in the same structure without that carrier.", "At a charge of −1, it has 5 O at 1.70 to 2.01 Å, where Nb had 5 O at 1.75 to 2.02 Å. At a charge of +1, it has 6 O at 1.84 to 2.13 Å, where Nb had 5 O at 1.75 to 2.02 Å, and lies 0.4 Å off the site, and one O atom has moved 1.1 Å off its site, and two O have formed a bond of 1.49 Å.", "At a charge of 0, HSE06 leaves a force of 1.4 eV/Å, net of any in the perfect cell, on an atom of a localised state that misses being stable by 0.06 eV, so that state might gain up to some tenths of an eV by relaxing. With self-interaction taken out, the study in r²SCAN traps a hole 1.59 eV from the valence-band top, at a charge of 0. Methods can differ by half an eV or more on such a carrier, even on one structure."]}, "run_times": {"this_property": ["Our DFT code, r²SCAN single point (27 atoms, 24 k-points): 17 s on 4 vCPUs (AMD EPYC).", "Our DFT code, HSE06 single point with band energies (27 atoms, 16 k-points, bands at 1 k-point): 2.6 min on 16 vCPUs (AMD EPYC).", "Our DFT code, r²SCAN single point with band energies (27 atoms, 54 k-points, bands at 4 k-points): 11 s on 16 vCPUs (AMD EPYC).", "Our DFT code, r²SCAN DFPT Γ-point phonons, permittivity and Born charges with their ground state (27 atoms, 24 k-points, further k-points of its own for the field's response): 68 s on 16 vCPUs (AMD EPYC).", "pydefect, finite-size charge corrections, 22 runs: 2 to 4 s each on 4 vCPUs (AMD EPYC), summing to 59 s.", "Its runs, timed or not, include those on the perfect crystal, and the semilocal search for the defect's structures."]}}